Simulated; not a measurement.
{"step": "Al(C2H5)2* + CuI* → Al(C2H5)2I* + Cu*", "face": "θ-CuAl₂(001)", "about": "Part of a network of reactions for the thermal atomic layer deposition of CuAl2 on itself. The slab was cut from the crystal at rev-vdW-DF2's lattice (a = 6.044, c = 4.870 Å), and is 7.1 Å thick, with its lowest 55% of atoms held and Al outermost. In rev-vdW-DF2 it had the lowest surface energy of 29 endings of 9 low-index faces that aren't polar, each in its smallest cell, at chemical potentials midway between those of the film's equilibria with its two neighbouring solids. In rev-vdW-DF2's tests of this slab with Cl, CO and an adatom, a finer k-mesh than the energies' moved an energy of adsorption by up to 0.07 eV (5.8%), a wider cell (where the site was the same) by 0.02 eV (1.8%), and more held layers by 0.10 eV (8.0%), where the percentages are of those energies' mean size. The film is taken to be this form of the crystal, though it may grow in another, or be amorphous.", "method": "Plane-wave PAW DFT in our DFT code. rev-vdW-DF2 made the structures and vibrations, from starts that learned potentials proposed, and r²SCAN+rVV10, optB88-vdW and RPBE are single points on those structures. optB88-vdW is close kin to rev-vdW-DF2, so their agreement shows little, and RPBE has no dispersion, so it binds large fragments too weakly. A star marks what is adsorbed. Each fragment is alone in its cell on a clean face, where a film that grows is crowded and rough. Energies are electronic, with no zero-point energy unless they say so. The slab is Al64Cu24, with its lowest 48 atoms held, in a cell of 1.46 nm² by 25 Å, with a dipole correction. Its k-mesh is 3×3 for structures and 3×3 for energies, which are extrapolated from a Gaussian smearing of 0.2 eV. Each energy had a search for lower electronic states. rev-vdW-DF2's also tested for a magnet, and the other methods have spin only where it found one. Wavenumbers are with the slab held still, so by the reduced mass the stretch of a bond to one of its atoms is too low, by up to about half where that atom is much the lighter. Reactants and products are each at their lowest found, and apart, from runs that aren't among those timed here. For a metal complex that any cycle doses, a whole silane, H2, O2, O3 and N2O, that is only among the forms in which it lands from the gas. Atoms count as bonded within 1.22 times the sum of their covalent radii plus 0.1 Å, and hollows of different stacking aren't told apart.", "search": "The learned potential PET-MAD began 18 scans and 40 guesses with the bonds half made, and refined the lowest, which it also tried at 24 other places. Another learned potential climbed from 32 copies of the lowest tops. DFT tried 2 of the lowest paths, and a lower one may exist. Moves between sites and conformers are taken to be faster than the step. One calculator jumped between all these structures, which is the likely cause of any warning on its trajectory's energy.", "known_errors": ["Against 15 barriers of small molecules on Ru, Rh, Ir and NiAl, derived from measurements (three are those of functionals that match molecular beams, one of them RPBE), the mean absolute error was 0.41 eV (46% of the mean size) in rev-vdW-DF2, 0.50 (55%) in r²SCAN+rVV10, 0.35 (39%) in optB88-vdW and 0.16 (18%) in RPBE. On average rev-vdW-DF2 put the 7 from the gas 0.56 eV (77%) too low, the 5 splittings on the surface 0.29 eV (31%) too low and the 3 recombinations 0.28 eV (22%) too high. In rev-vdW-DF2, 29 differences between them of over 0.2 eV (0.87 on average) were 58% off, and 86% had the right sign. So rev-vdW-DF2 missed our pass mark (0.2 eV and 25%, with differences under 50% off and 85% right in sign). RPBE met it. Trends between faces are barely tested. No measured case had a halogen, a precursor or a large ligand, or was on Mo or a silicide.", "In all 26 whole reactions that were checked against tabulated enthalpies (of metal halides, carbonyls and RuO₄), all four methods put the way from the gaseous precursor to the film too far uphill, by a mean 1.6 to 1.9 eV a molecule (47% to 57% of the mean size). Their spread doesn't show this error, and how it's shared among the steps is unknown.", "A random 162 steps were searched again on PET-MAD alone, about three times as hard and from another seed. In rev-vdW-DF2 its top was over 0.1 eV lower (about 14% of a typical barrier) in 24, and that much higher in 11. Only 10 of the lower ones were converged saddles that lead to the products, and those were at most 0.5 eV lower.", "As a test of the program alone, VASP made r²SCAN+rVV10 single points on the same structures for 1099 steps of smaller fragments without spin. Its barriers differed from our DFT code's by a mean 0.004 eV (0.6% of their mean size), and by at most 0.03."], "outcome": "The top is a saddle that was converged on DFT's forces, with a negative curvature along its mode. DFT relaxations from its two sides gave the structures before and after it. Those could stop at 0.05 eV/Å, so either may be a shelf and no true minimum.", "top_above_the_reactants_eV": {"r²SCAN+rVV10": 0.71, "optB88-vdW": 0.54, "RPBE": 0.74}, "reaction_energy_eV": {"rev-vdW-DF2": 0.03, "r²SCAN+rVV10": -0.01, "optB88-vdW": -0.1, "RPBE": 0.06, "range": "0.16 eV, of values near zero (0.13 eV without RPBE)", "signs": "differ, but only by RPBE's"}, "rates": {"about": "By transition-state theory, at kT/h over the highest in free energy of the top and the two sides, with no tunnelling, diffusion or count of equivalent paths. Where two fragments meet, a constant is per site, and is to be multiplied by both coverages. The adsorbate's atoms vibrate harmonically on a rigid slab, with imaginary modes and those under 50 cm⁻¹ raised to that, which understates the entropy of what is loosely bound.", "°C": [200, 300, 400], "forward": {"rev-vdW-DF2_zero_point_change_to_the_top_eV": 0.01, "rev-vdW-DF2_prefactor_over_the_top_at_300_°C_per_s": "4.7e+11", "log10_rate_constant_per_s": {"rev-vdW-DF2": [5.5, 6.6, 7.4], "r²SCAN+rVV10": [4.1, 5.4, 6.3], "optB88-vdW": [5.8, 6.9, 7.6], "RPBE": [3.7, 5.1, 6.1], "range": [2.1, 1.8, 1.5], "range_without_RPBE": [1.7, 1.5, 1.3]}}, "backward": {"rev-vdW-DF2_zero_point_change_to_the_top_eV": -0.01, "rev-vdW-DF2_prefactor_over_the_top_at_300_°C_per_s": "2.9e+11", "log10_rate_constant_per_s": {"rev-vdW-DF2": [5.8, 6.8, 7.5], "r²SCAN+rVV10": [3.9, 5.3, 6.2], "optB88-vdW": [4.8, 5.9, 6.8], "RPBE": [4.3, 5.6, 6.5], "range": [1.9, 1.5, 1.3], "range_without_RPBE": [1.9, 1.5, 1.3]}}}, "in_rev-vdW-DF2": {"apart": {"Al(C2H5)2*": "Al to 4 Al and 1 Cu; C to 1 Al", "CuI*": "Cu to 4 Al and 1 Cu; I to 1 Al", "Al(C2H5)2I*": "Al to 2 Al; I to 1 Al", "Cu*": "Cu to 4 Al and 2 Cu"}, "along_the_path": {"before": {"eV_against_the_top_on_the_structures_mesh": -0.6, "parting_Cu16–I17_Å": 2.56, "forming_Al1–I17_Å": 5.34, "bonded": "Al to 4 Al and 1 Cu; C to 1 Al; Cu to 4 Al and 1 Cu; I to 1 Al"}, "top": {"eV_against_the_top_on_the_structures_mesh": 0.0, "parting_Cu16–I17_Å": 4.23, "forming_Al1–I17_Å": 3.55, "bonded": "Al to 4 Al and 1 Cu; C to 1 Al; Cu to 4 Al and 1 Cu; I to 1 Al"}, "after": {"eV_against_the_top_on_the_structures_mesh": -0.09, "parting_Cu16–I17_Å": 4.48, "forming_Al1–I17_Å": 2.76, "bonded": "Al to 3 Al and 1 Cu; C to 1 Al; Cu to 4 Al and 1 Cu; I to 1 Al"}}, "at_the_top": {"bonds_to_the_slab_Å": {"Al1–Cu(s)": [2.53], "Al1–Al(s)": [2.67, 2.74, 3.03, 3.13], "C2–Al(s)": [2.31], "Cu16–Cu(s)": [2.4], "Cu16–Al(s)": [2.51, 2.51, 2.54, 2.55], "I17–Al(s)": [2.7]}, "own_bonds_Å": {"Al1–C2": 2.15, "C2–C5": 1.53, "Al1–C9": 1.99, "C9–C12": 1.53}, "bader_charge_e": -1.37, "bader_charges_e": {"Al1": 1.7, "C2": -0.85, "C5": 0.03, "C9": -0.65, "C12": 0.03, "Cu16": -0.86, "I17": -0.66}, "work_function_eV": {"clean": 4.06, "with_it": 4.22}, "d_band_centre_of_the_bonded_atoms_when_clean_eV": -3.8, "largest_move_of_a_slab_atom_Å": 0.29, "wavenumbers_cm-1": "18i 28 64 86 89 99 104 108 113 116 126 137 158 160 199 219 251 259 288 387 498 563 588 881 900 934 948 982 998 1154 1171 1198 1213 1353 1358 1362 1384 1431 1432 1438 1447 2838 2863 2899 2902 2927 2944 2956 2982 2986 3021", "structure_Å": "Al1 0.00 0.00 1.69; C2 -1.63 1.20 2.41; H3 -2.11 2.07 1.92; H4 -0.79 1.73 2.92; C5 -2.59 0.64 3.46; H6 -2.10 -0.07 4.14; H7 -3.01 1.45 4.08; H8 -3.43 0.10 3.00; C9 1.06 -0.40 3.33; H10 1.66 0.51 3.52; H11 0.30 -0.44 4.14; C12 1.95 -1.64 3.40; H13 2.43 -1.74 4.39; H14 1.38 -2.56 3.21; H15 2.77 -1.59 2.66; Cu16 0.11 -6.32 1.29; I17 -1.79 -2.86 2.79; Cu(s) 0.03 -0.38 -0.81; Al(s) 1.06 1.89 0.02; Al(s) 2.27 -1.29 -0.03; Al(s) -2.13 0.67 0.22; Al(s) -0.97 -2.48 0.25; Cu(s) 0.09 -6.35 -1.11; Al(s) 1.04 -4.27 0.09; Al(s) 2.10 -7.38 0.20; Al(s) -1.96 -5.38 0.16; Al(s) -0.89 -8.31 0.13"}}, "doubts": ["Some of these results are doubtful; see the notes after them."], "notes_on_the_results": {"doubts": ["Cu* moves distant atoms of the slab by up to 0.63 Å, so its energy may include a change of the face itself."]}, "run_times": ["a search for a fragment's poses with the learned potential PET-MAD (103 atoms): 1,157 s on 16 vCPUs (AMD EPYC).", "a search for a step's saddles with the learned potential PET-MAD (105 atoms): 2,332 s on 16 vCPUs (AMD EPYC).", "rev-vdW-DF2 search for a saddle and its ends in our DFT code, with the learned potential PET-MAD choosing the steps, 2 runs (105 atoms): 315 to 534 s each on 32 vCPUs (AMD EPYC).", "rev-vdW-DF2 relaxation of a slab in our DFT code (88 atoms): 45 s on 16 vCPUs (AMD EPYC).", "rev-vdW-DF2 single point on a slab in our DFT code, with a search for lower electronic states, 3 runs (88 to 105 atoms): 29 to 243 s each on 16 vCPUs (AMD EPYC).", "r²SCAN+rVV10 single point on a slab in our DFT code, with a search for lower electronic states, 2 runs (88 to 105 atoms): 112 to 127 s each on 16 vCPUs (AMD EPYC).", "optB88-vdW single point on a slab in our DFT code, with a search for lower electronic states, 2 runs (88 to 105 atoms): 32 to 74 s each on 16 vCPUs (AMD EPYC).", "RPBE single point on a slab in our DFT code, with a search for lower electronic states, 2 runs (88 to 105 atoms): 34 to 50 s each on 16 vCPUs (AMD EPYC).", "searches for saddles and their ends with a learned potential, and not DFT (105 atoms): 31 s on one shared H100.", "rev-vdW-DF2 force constants of an adsorbate by finite differences in our DFT code, 3 runs (105 atoms): 863 to 1,957 s each on 16 vCPUs (AMD EPYC, Intel Xeon)."]}